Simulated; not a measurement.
{"formula": "C16H8In2O10", "space_group": "I4_122", "property": "surface energy and band edges", "of": {"face": "(2 1 1)", "terminations": ["O (out of HO), with half a plane of O at 0.30 Å, CO (out of C3O) at 0.52 Å, O at 1.04 Å, HO (out of H3O) at 1.14 Å, half a plane of C at 1.31 Å, InC at 1.47 Å, C at 1.66 Å, H2O at 1.86 Å, C at 2.09 Å, H at 2.26 Å, C2HO at 2.63 Å, half a plane of C at 2.79 Å, H at 2.94 Å, C at 3.04 Å, C at 3.18 Å, C2HO (out of C2HO3) at 3.33 Å and H at 3.50 Å beneath it as cut", "2 O (out of C2HO3), with half a plane of C at 0.56 Å, half a plane of C at 2.05 Å, 2 H (out of H3O) at 2.19 Å, 2 C (out of C3O) at 2.74 Å, half a plane of O at 3.07 Å, H (out of HO) at 3.35 Å and H at 3.43 Å beneath it as cut"]}, "method": {"name": "r²SCAN+rVV10 on a slab", "program": "dft"}, "notes": ["The cut isn't flat, but goes round some atoms.", "The cut breaks 3.7 In–O (2.11 to 2.18 Å) bonds per nm², for the two new faces together.", "The slab's two sides differ, so its energy and stress are their means, and any pair of numbers is in the order of the terminations.", "The slab is bare and stoichiometric. A learned potential (PET-OMat) chose its cut.", "The remaining notes are on the crystal's structure and ground state.", "The gap in r²SCAN+rVV10 is typically 20 to 30% too narrow, by our tests."], "caution": "Some of these results are doubtful; see the notes after them.", "values": {"mean_surface_energy_J_per_m2": null, "ionisation_energy_eV": null, "electron_affinity_eV": null}, "structure": {"cell": {"a": 15.53, "c": 12.377}, "sites": [["In", "8e", 0.1857, 0.8143, 0], ["H", "8c", 0, 0, 0.1257], ["H", "8f", 0.6864, 0.25, 0.125], ["H", "16g", 0.0641, 0.6228, 0.8261], ["C", "8c", 0, 0, 0.213], ["C", "8c", 0, 0, 0.4403], ["C", "16g", 0.0368, 0.5678, 0.8678], ["C", "16g", 0.0388, 0.5668, 0.9803], ["C", "16g", 0.0842, 0.6368, 0.0403], ["O", "8f", 0.7482, 0.25, 0.125], ["O", "16g", 0.095, 0.7074, 0.992], ["O", "16g", 0.1091, 0.6181, 0.1347]], "relaxed_in": "r²SCAN+rVV10", "starting_structure": "a measured one from the Crystallography Open Database", "slab": {"atoms": 216, "thickness_A": 18.2, "surface_cell": {"a": 12.61, "b": 19.86, "gamma": 79.9}}}, "ground_state": {"method": "r²SCAN+rVV10", "program": "dft", "energy_above_hull_meV_per_atom": 179, "magnetic_order": "none"}, "notes_on_the_results": {"notes": ["As cut, the slab has an electric field inside, from a polar cut or from charge that passes between its sides, and it wasn't relaxed. Another termination of this face needn't have one. Such a field tilts a slab's levels, and makes its energy depend on its thickness. So its figures are unreliable, and none is given as a value."], "on_the_method": {"known_error": "None applies, since it gives no value."}}, "run_times": {"this_property": ["The learned potential PET-OMat, first guess at the structure, which DFT may not use (72 atoms): 18 s on 4 vCPUs (AMD EPYC).", "The learned potential PET-OMat, screening and relaxations of candidate slabs, 7 runs: from 9 s (at most 128 atoms) to 15 min (at most 200 atoms, 5 faces) on 16 vCPUs, summing to 42 min.", "r²SCAN+rVV10 relaxation in a fixed cell, 7 runs (cell with vacuum): from 68 s (72 atoms, 4 k-points, 11 steps) to 7.0 min (144 atoms, 9 k-points, 20 steps) on 16 vCPUs (AMD EPYC), summing to 25 min.", "r²SCAN+rVV10 single point, 21 runs: from 19 s (72 atoms, 12 k-points) to 15 min (216 atoms, 15 k-points, cell with vacuum) on 16 vCPUs, summing to 73 min.", "r²SCAN+rVV10 single point with band energies, 3 runs: from 11 s (72 atoms, 2×2×2 k-mesh, bands at 1 k-point) to 5.5 min (144 atoms, 25 k-points, bands at 14 k-points, cell with vacuum) on 16 vCPUs (AMD EPYC), summing to 11 min.", "HSE06 single point with band energies (72 atoms, 2×2×2 k-mesh, bands at 3 k-points): 2.1 min on 32 vCPUs (AMD EPYC).", "HSE06 single point, 2 runs (cell with vacuum): 1.8 min (72 atoms, 4 k-points) and 1.9 min (144 atoms, 1 k-point) on 16 vCPUs (AMD EPYC).", "Together these used 42 vCPU-hours.", "These runs were for 6 cuts of its faces together."]}}